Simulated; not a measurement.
{"formula": "Cs4Rb3NaH8", "space_group": "R-3m", "property": "relaxed structure and formation energy", "method": {"name": "r²SCAN+rVV10", "program": "dft"}, "notes": ["A learned potential took the relaxation's first steps, and DFT finished it. No distortion of lower symmetry was looked for, except any that an order of spins or orbitals brings, so the crystal may be unstable against one.", "The hull is built from a list of measured and predicted phases of these elements, in the same method. Most of those were relaxed by a learned potential and then loosely by DFT, which in a few left the potential's cell as it was.", "The formation energy leaves out zero-point energy, which matters with so much hydrogen.", "A label such as Cs1 counts that element's sites, in the structure's order.", "The formation energy is relative to bcc Cs, bcc Rb, bcc Na and H₂ molecules.", "Our list of phases has no other structure of this formula, so none was compared.", "The gap in r²SCAN+rVV10 is typically 20 to 30% too narrow, by our tests."], "caution": "Some of these results are doubtful; see the notes after them.", "structure": {"cell": {"a": 8.422, "c": 21.054}, "sites": [["Cs", "3a", 0, 0, 0], ["Cs", "9e", 0.5, 0, 0], ["Rb", "9d", 0.5, 0, 0.5], ["Na", "3b", 0, 0, 0.5], ["H", "6c", 0, 0, 0.2443], ["H", "18h", 0.158, 0.842, 0.574]], "relaxed_in": "r²SCAN+rVV10", "before_relaxation": {"source": "a calculated one from the Alexandria database", "space_group": "R-3m", "cell": {"a": 8.547, "c": 21.128}, "sites": [["Cs", "3a", 0, 0, 0], ["Cs", "9e", 0.5, 0, 0], ["Rb", "9d", 0.5, 0, 0.5], ["Na", "3b", 0, 0, 0.5], ["H", "6c", 0, 0, 0.2449], ["H", "18h", 0.1588, 0.8412, 0.5748]]}}, "values": {"formation_energy_eV_per_atom": -0.25, "energy_above_hull_meV_per_atom": 42, "cohesive_energy_eV_per_atom": 1.84, "band_gap_eV": 2.27, "density_g_per_cm3": 3.15, "volume_Å3_per_atom": 26.94, "magnetic_order": "none", "dimensions_of_bonding": 3, "is_polar": false, "nearest_neighbours_Å": {"Na–H": 2.78, "Rb–H": 2.93, "Cs–H": 3.07}, "neighbours": {"Cs1": "6 H at 3.22 Å [CsH₆ octahedron]", "Cs2": "6 H at 3.07 Å [CsH₆ octahedron, angles 81 to 99°]", "Rb": "6 H (2 at 2.93 and 4 at 2.94 Å) [RbH₆ octahedron, angles 82 to 98°]", "Na": "6 H at 2.78 Å [NaH₆ octahedron]", "H1": "3 Rb at 2.93 Å and 3 Cs at 3.07 Å", "H2": "1 Na at 2.78 Å, 2 Rb at 2.94 Å and 3 Cs (2 at 3.07 and 1 at 3.22 Å)"}, "lowest_mixture_of_other_formulas": [{"formula": "CsH", "space_group": "Pm-3m", "share_of_atoms": 0.5, "formation_energy_eV_per_atom": -0.3, "structure_is_from": "the Materials Project"}, {"formula": "RbH", "space_group": "Fm-3m", "share_of_atoms": 0.375, "formation_energy_eV_per_atom": -0.279, "structure_is_from": "the Materials Project"}, {"formula": "NaH", "space_group": "Fm-3m", "share_of_atoms": 0.125, "formation_energy_eV_per_atom": -0.3, "structure_is_from": "the Materials Project"}], "energy_above_that_mixture_meV_per_atom": 42}, "notes_on_the_results": {"notes": ["The CsH in the mixture lies 7 meV per atom below a measured form, which is in space group Fm-3m (COD 9008622).", "No moments survive from a start with parallel spins.", "Whether the band gap is direct is left open, since the calculated cell is nearly 4 copies of a smaller one, whose bands it folds together."], "on_the_method": {"known_error": "On compounds with a large volume per atom in our tests, it missed measured formation enthalpies by 0.06 eV per atom and volumes by 1.7% on average. Its competing phases and elements may have used any of our builds. Put on one zero, their energies agreed within 0.13 meV per atom in nine of ten, but about one magnetic run in fifty ended in another state."}}, "run_times": {"relaxation_and_ground_state": ["The learned potential PET-MAD, first guess at the structure, which DFT may not use (16 atoms): 12 s on 4 vCPUs (AMD EPYC).", "r²SCAN+rVV10 single point, 2 runs (16 atoms): 17 s (3×3×3 k-mesh, spin-polarised) and 19 s (98 k-points) on 4 vCPUs (Intel Xeon).", "r²SCAN+rVV10 relaxation (16 atoms, 3×3×3 k-mesh, 6 steps): 6 s on 16 vCPUs (Intel Xeon).", "r²SCAN+rVV10 single point with band energies (16 atoms, 3×3×3 k-mesh, bands at 35 k-points): 7 s on 16 vCPUs (Intel Xeon).", "r²SCAN+rVV10 single point with band energies (16 atoms, 3×3×3 k-mesh, bands at 3 k-points): 15 s on 4 vCPUs (Intel Xeon).", "Together these used 7.7 vCPU-minutes."]}}